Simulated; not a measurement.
{"reaction": "[Ti(C₃H₃O₄)₂(OH)₂(H₂O)] ⇌ [Ti(C₃H₂O₄)₂(OH)(H₂O)]⁻ + H₂O + H⁺", "what": "Loss of a proton from Ti(IV) with 2 × malonate, at a net charge of 0", "ligand": {"name": "malonate", "as_a_neutral_molecule": "C₃H₄O₄", "SMILES_without_its_movable_protons,_and_with_its_donors_numbered": "[O-:1]C(=[O:2])CC([O-:3])=[O:4]"}, "about": "An equilibrium in water at 25 °C and infinite dilution, of the sort that decides what wet etches, cleans and polishes dissolve and keep in solution. A complex here has one central atom, and is given in its lowest form found, with whatever number of bound waters that has. Ions and ligands are crossed to fill series, so many of these species would really precipitate, polymerise or react further, or form too slowly to be seen, and none of that is considered.", "series": ["Loss of a proton from M(IV) with 2 × malonate, at a net charge of 0", "Loss of a proton from Ti(IV) with 2 × L, at a net charge of 0", "Loss of a proton from Ti(IV) with n × malonate, at a net charge of 0", "Loss of a proton from Ti(IV) with 2 × malonate, at a net charge of q"], "method": {"solvent": "There are two models of the water, both inside a continuum. The fuller one gives each solute 12 explicit outer waters, beyond any that are bound to its centre. The other has no outer waters. The continuum has no hydrogen bonds, and hydrates small or highly charged ions too weakly, so without outer waters a reaction that neutralises charge is often too favourable by many powers of ten.", "structures": "The learned potential OrbMol-v2, with a cheap continuum and corrections from DFT, searched the number of bound waters, the donors, the protons' places, the shape and the conformation. The lowest forms were then relaxed in B3LYP-D4 by PySCF, in C-PCM water with SMD's radii, with def2-SVP on H to F, def2-TZVP on heavier atoms (less the main groups' f functions), and diffuse functions on N, chalcogens and halogens. They were ranked by their free energy in ωB97M-V, the main method, less 8 kJ/mol for each bound water, which is our estimate of its gain from outer waters. The lowest was given outer waters, as were any close second and any likely form with one or two more bound waters, which may last only among outer ones. The lowest of those was then taken, by that method and the potential's vibrations, or by DFT's own where those were in doubt. It's used in every method. The model with no outer waters uses the form from which that cluster was begun, which needn't be its own lowest. Except under its clusters, a species is described below as it is with no outer waters.", "outer_waters": "The learned potential searched about 250 arrangements of the outer waters on that form, and B3LYP-D4 relaxed the whole of the likeliest cluster in which the solute keeps its protons and ligands. Its vibrations are from one-sided differences of DFT's forces, less the potential's estimate of their anharmonic error. A solute X has the chemical potential of X(H₂O)₁₂, less that of (H₂O)₁₂ at a twelfth of the liquid's concentration. One minimum so stands for the liquid's many arrangements. Bound waters may come off as it relaxes, which leaves more than 12 outer ones, and those further ones are subtracted at water's own chemical potential. The solute's conformation isn't searched again among the waters, so it may keep an inner hydrogen bond that they would really open. A free ligand, or an ion with only water's ligands, usually has the mean of two or three independent searches. Any CCSD(T) value with outer waters is ωB97M-V's, plus what CCSD(T) changes in the reaction without them, in which each proton is for this counted as H₃O⁺ less H₂O. There is none if a species has another form among the waters.", "free_energies": "All methods share the terms for nuclear motion: a rigid rotor with B3LYP-D4's unscaled harmonic vibrations, from differences of its forces, with Grimme's free-rotor entropy for modes under about 100 cm⁻¹. Small imaginary wavenumbers, which waters' nearly free turns often give, count as real. The terms include the spin's multiplicity and the symmetry number, which for a complex and its clusters is that of its donors on the nearest ideal polyhedron, halved if it's chiral and its ligand isn't. A linear complex has the whole molecule's, if that is larger. Other forms, conformers and orbital degeneracy aren't counted. Solutes are at 1 mol/L, and water is the pure liquid.", "stand_ins": "So it searched again, with a closed-shell element standing in for the centre, for the outer waters of [Ti(C₃H₃O₄)₂(OH)₂(H₂O)], and for the forms and outer waters of [Ti(C₃H₂O₄)₂(OH)(H₂O)]⁻. DFT relaxed both results with the real element, and the second was taken if it was clearly lower or a new form.", "energies": "Final energies are single points by PySCF, in the def2-TZVPD basis with density fitting, in SMD's continuum of water at 25 °C, with SMD18's radii for Br and I and at least 2 Å for each metal. Elements past Kr have def2's scalar-relativistic core potentials, and there is no other relativity, no spin–orbit coupling and no counterpoise correction. The second continuum is C-PCM, with 1.2 times the van der Waals radii (1.32 Å for H, and at least 2.4 Å for metals) and no surface tensions. The values in a vacuum are on the same structures. There most ions with two or more negative charges don't bind their last electrons, which only the basis holds in.", "water": "With outer waters, a water molecule's chemical potential is the step from (H₂O)₁₂ to (H₂O)₁₃, by the means of about 16 searches of each. Without them, it's that of one molecule in the continuum, at 55.34 mol/L.", "protons": "With outer waters, the proton's chemical potential is calculated, as the step from (H₂O)₁₂ to H⁺(H₂O)₁₂. Without them it isn't calculated: its hydration free energy is −1112.5 kJ/mol, which Tissandier and colleagues derived from measurements (as given by Kelly, Cramer and Truhlar, J. Phys. Chem. B 111, 408).", "properties": "Charges, spins and Wiberg's bond orders are of ωB97M-V's orbitals in SMD, in intrinsic atomic orbitals that are built on the free atoms' Hartree–Fock orbitals. The frontier levels are that calculation's too, where the lowest empty one is often a diffuse state, and the dipole is about the centre of mass.", "tests": "Of 464 species that were searched again with twice the starts, 13 came out over 14 kJ/mol lower with outer waters, which is 2.5 powers of ten in a constant, and 13 as much higher. The largest fall was 25 kJ/mol. Of 925 searches of outer waters on ions that had several, 1 ended over 25 kJ/mol above their middle one, or the lower of two. Such a stray is left out, but wouldn't be noticed in a complex with a ligand, which nearly always has only one. In 189 reactions with no outer waters, ωB97M-V/def2-QZVPPD was 2.9 kJ/mol from the main method on average (4.2% of their free energies' mean size). In 189 reactions with no outer waters, ωB97M-V by Psi4 was 0.9 kJ/mol from the main method on average (1.3% of their free energies' mean size).", "runs": "The runs below include those on rival forms, whose warnings needn't apply to the forms that are used."}, "results": [{"model": "with 12 outer waters", "equation": "[Ti(C₃H₃O₄)₂(OH)₂(H₂O)] ⇌ [Ti(C₃H₂O₄)₂(OH)(H₂O)]⁻ + H₂O + H⁺", "known_error": "Against 183 pKa values of complexes and oxoacids that were measured, or follow from measured constants, ωB97M-V's values with 12 outer waters were 1.6 powers of ten off on average (26% of their mean size), with a mean error of −0.3. The other methods' average misses were: PBE0-D3(BJ) 2.2, r²SCAN-D4 2.6, CCSD(T) 2.1 (on 81). Between like-charged cases that differ only in the ion or the ligand, the 1548 changes were off by 55% of their measured mean size, and 90% of the 1221 of a power of ten or more had the right sign. Within one oxidation state, the 563 changes were off by 80% of their measured mean size, and 85% of the 362 of a power of ten or more had the right sign. The check of ωB97M-V, whose marks were 2 powers of ten, 50% and 85%, was missed. For the 50 with this case's charges, the mean error was −1.0, with a standard deviation of 2.2. For the 3 with this ion, the mean error was −1.4. Too few have this ligand to give an error for those.", "scatter": "Independent searches of one solute's outer waters scatter by about 6 kJ/mol, which here is a standard deviation of about 1.4 in the value.", "pKa": {"ωB97M-V": -0.7, "PBE0-D3(BJ)": -2.7, "r²SCAN-D4": -2.2}, "agreement": "The 3 methods agree in sign, and span 2.0. They share the structures and the model of the water, whose errors aren't in that spread."}, {"model": "with no outer waters", "equation": "[Ti(C₃H₃O₄)₂(OH)₂(H₂O)] ⇌ [Ti(C₃H₂O₄)₂(OH)(H₂O)]⁻ + H₂O + H⁺", "known_error": "Against 184 pKa values of complexes and oxoacids that were measured, or follow from measured constants, ωB97M-V's values with no outer waters were 3.7 powers of ten off on average (61% of their mean size), with a mean error of −1.6. The other methods' average misses were: PBE0-D3(BJ) 3.7, r²SCAN-D4 3.6, LC-ωPBE-D3(BJ) 3.8, CCSD(T) 4.3 (on 98). Between like-charged cases that differ only in the ion or the ligand, the 1583 changes were off by 91% of their measured mean size, and 87% of the 1256 of a power of ten or more had the right sign. Within one oxidation state, the 564 changes were off by 118% of their measured mean size, and 85% of the 363 of a power of ten or more had the right sign. The check of ωB97M-V, whose marks were 2 powers of ten, 50% and 85%, was missed. For the 51 with this case's charges, the mean error was −1.4, with a standard deviation of 3.9. For the 3 with this ion, the mean error was −6.1. Too few have this ligand to give an error for those.", "pKa": {"ωB97M-V": -5.7, "PBE0-D3(BJ)": -3.4, "r²SCAN-D4": -4.3, "LC-ωPBE-D3(BJ)": -3.4}, "agreement": "The 4 methods agree in sign, and span 2.3, or 40% of ωB97M-V's value. They share the structures and the model of the water, whose errors aren't in that spread.", "in_another_continuum": {"ωB97M-V in C-PCM": -5.4}}], "free_energy's_parts_kJ_per_mol": {"ωB97M-V energy in a vacuum": 1310.0, "ωB97M-V SMD solvation": -151.2, "the protons' cited hydration": -1112.5, "B3LYP-D4 nuclear motion, with spin and symmetry": -78.8, "total with no outer waters": -32.5, "ωB97M-V change to the model with outer waters": 28.5, "total with 12 outer waters": -4.0}, "species": [{"species": "[Ti(C₃H₃O₄)₂(OH)₂(H₂O)]", "spin": "singlet", "coordination_number": 6, "shape": "distorted octahedral", "opposite_each_other": ["H₂O and OH", "OH and carboxyl O of C₃H₃O₄", "carboxyl O of C₃H₃O₄ and carboxyl O of C₃H₃O₄"], "bonds_to_the_centre": [{"donor": "carboxyl O of C₃H₃O₄", "B3LYP-D4_lengths_Å": [1.941, 2.005, 2.175], "ωB97M-V_bond_orders": [0.61, 0.49, 0.28]}, {"donor": "OH", "B3LYP-D4_lengths_Å": [1.794, 1.817], "ωB97M-V_bond_orders": [1.13, 1.04]}, {"donor": "H₂O", "B3LYP-D4_lengths_Å": [2.214], "ωB97M-V_bond_orders": [0.25]}], "ωB97M-V_charges_e": {"Ti": 1.49, "C₃H₃O₄, on average": -0.5, "OH, on average": -0.32, "H₂O": 0.16}, "the_ligands'_movable_protons_are_on": {"carboxyl O": 2}, "most_positive_proton": {"on": "O", "ωB97M-V_charge_e": 0.444, "B3LYP-D4_bond_length_Å": 0.979}, "ωB97M-V_levels_eV": {"highest filled": -10.658, "lowest empty": -0.007}, "ωB97M-V_dipole_D": 13.1, "ωB97M-V_SMD_solvation_energy_kJ_per_mol": -186.1, "B3LYP-D4_zero_point_energy_kJ_per_mol": 480.8, "symmetry_number": 0.5, "searched": {"relaxations by the learned potential": 308, "constitutions ranked by DFT": 32, "forms that DFT began to relax": 9}, "other_forms": [{"form": "[Ti(C₃H₂O₄)(C₃H₃O₄)(OH)(H₂O)₂]", "spin": "singlet", "shape": "octahedral", "donors": {"carboxyl O of C₃H₃O₄": 1, "carboxyl O of C₃H₂O₄": 2, "OH": 1, "H₂O": 2}, "the_ligands'_movable_protons_are_on": {"carboxyl O": 1}, "free_energy_above_it_with_no_outer_waters_kJ_per_mol": {"ωB97M-V": 1.2, "PBE0-D3(BJ)": 0.6, "r²SCAN-D4": 2.0, "LC-ωPBE-D3(BJ)": 2.7}}, {"form": "[Ti(C₃H₂O₄)(C₃H₃O₄)(OH)(H₂O)]", "spin": "singlet", "shape": "octahedral", "donors": {"carboxyl O of C₃H₃O₄": 2, "carboxyl O of C₃H₂O₄": 2, "OH": 1, "H₂O": 1}, "the_ligands'_movable_protons_are_on": {"carboxyl O": 1}, "free_energy_above_it_with_no_outer_waters_kJ_per_mol": {"ωB97M-V": -0.8, "PBE0-D3(BJ)": -1.0, "r²SCAN-D4": 0.8, "LC-ωPBE-D3(BJ)": -2.2}}], "B3LYP-D4_atoms_Å": "Ti 0.000 0.000 0.000; O 1.925 -0.861 -0.535; C 3.051 -0.361 -0.503; O 4.106 -1.033 -0.897; C 3.353 1.018 -0.004; C 2.256 2.050 -0.234; O 1.024 1.641 -0.156; O 2.552 3.222 -0.444; H 4.306 1.374 -0.411; H 3.476 0.926 1.092; O -0.373 -1.926 0.413; C -0.607 -2.948 -0.327; O -0.699 -2.900 -1.571; C -0.753 -4.260 0.418; C -1.229 -5.477 -0.358; O -1.492 -6.524 0.209; O -1.332 -5.372 -1.673; H -1.416 -4.116 1.284; H 0.236 -4.509 0.840; O -1.455 0.742 0.796; O 0.945 -0.197 1.993; O -0.588 -0.197 -1.683; H 0.657 -0.963 2.516; H -1.100 -4.429 -1.935; H 3.855 -1.936 -1.178; H 0.872 0.573 2.580; H -1.444 1.089 1.703; H -0.681 -1.128 -2.002", "forms_compared_with_outer_waters": {"about": "Each is from its own search, and as DFT left it. Their free energies are by ωB97M-V and the learned potential's vibrations, and are unsure by about 10 kJ/mol. ", "forms": [{"form": "[Ti(C₃H₃O₄)₂(OH)₂(H₂O)]", "spin": "singlet", "shape": "octahedral", "donors": {"carboxyl O of C₃H₃O₄": 3, "OH": 2, "H₂O": 1}, "the_ligands'_movable_protons_are_on": {"carboxyl O": 2}, "free_energy_kJ_per_mol": 0}, {"form": "[Ti(C₃H₂O₄)(C₃H₃O₄)(OH)(H₂O)₂]", "spin": "singlet", "shape": "octahedral", "donors": {"carboxyl O of C₃H₃O₄": 1, "carboxyl O of C₃H₂O₄": 2, "OH": 1, "H₂O": 2}, "the_ligands'_movable_protons_are_on": {"carboxyl O": 1}, "free_energy_kJ_per_mol": 2}]}, "its_clusters_with_outer_waters": [{"hydrogen_bonds_given_to_the_outer_waters": 5, "hydrogen_bonds_taken_from_them": 7, "ωB97M-V_charge_on_them_e": 0.17, "B3LYP-D4_bonds_to_the_centre_Å": {"carboxyl O of C₃H₃O₄": [1.969, 2.045, 2.114], "OH": [1.795, 1.8], "H₂O": [2.179]}, "ωB97M-V_chemical_potential_less_that_with_no_outer_waters_kJ_per_mol": -35.1}], "the_first_cluster's_B3LYP-D4_atoms_Å": "Ti 0.000 0.000 0.000; O 1.977 -0.525 -0.533; C 2.944 0.173 -0.888; O 4.104 -0.343 -1.120; C 2.818 1.653 -1.097; C 1.954 2.375 -0.076; O 0.949 1.757 0.440; O 2.234 3.548 0.212; H 2.320 1.783 -2.076; H 3.803 2.126 -1.161; O -0.435 -1.905 -0.245; C -0.223 -3.153 -0.105; O 0.247 -3.874 -1.011; C -0.624 -3.777 1.217; C 0.066 -5.068 1.605; O 0.105 -5.448 2.768; O 0.593 -5.798 0.642; H -1.703 -4.005 1.144; H -0.518 -3.055 2.030; O -1.500 0.555 0.826; O 0.845 -0.694 1.885; O -0.337 0.444 -1.706; H 0.151 -0.921 2.569; H 0.531 -5.274 -0.214; H 4.081 -1.403 -0.990; H 1.509 -0.109 2.346; H -1.617 0.924 1.753; H 0.224 0.131 -2.474; O 0.581 2.748 3.025; H 0.780 3.710 2.962; H 0.591 2.453 2.088; O 4.511 4.906 -0.628; H 3.724 4.392 -0.339; H 5.162 4.772 0.077; O 2.043 -2.957 -2.826; H 2.136 -3.615 -3.532; H 1.308 -3.286 -2.251; O -0.443 -3.685 4.868; H 0.375 -3.656 5.388; H -0.253 -4.310 4.131; O -1.063 -1.288 3.680; H -0.846 -2.126 4.159; H -1.850 -1.492 3.123; O -1.772 1.410 3.341; H -1.498 0.562 3.744; H -0.972 1.985 3.389; O -3.125 -1.555 1.819; H -2.656 -0.869 1.297; H -3.953 -1.132 2.091; O 1.289 5.282 2.161; H 1.629 4.723 1.425; H 2.076 5.695 2.547; O 2.505 -2.970 1.464; H 1.950 -2.174 1.620; H 3.001 -3.099 2.285; O 3.963 -2.823 -0.848; H 3.319 -3.008 -1.574; H 3.446 -2.925 -0.007; O 2.579 0.884 3.185; H 1.964 1.646 3.313; H 2.764 0.548 4.075; O 1.242 -0.452 -3.672; H 0.794 -0.551 -4.526; H 1.527 -1.365 -3.421"}, {"species": "[Ti(C₃H₂O₄)₂(OH)(H₂O)]⁻", "spin": "singlet", "coordination_number": 6, "shape": "octahedral", "opposite_each_other": ["H₂O and carboxyl O of C₃H₂O₄", "OH and carboxyl O of C₃H₂O₄", "carboxyl O of C₃H₂O₄ and carboxyl O of C₃H₂O₄"], "bonds_to_the_centre": [{"donor": "carboxyl O of C₃H₂O₄", "B3LYP-D4_lengths_Å": [1.913, 1.961, 1.961, 1.988], "ωB97M-V_bond_orders": [0.69, 0.59, 0.57, 0.53]}, {"donor": "OH", "B3LYP-D4_lengths_Å": [1.814], "ωB97M-V_bond_orders": [1.06]}, {"donor": "H₂O", "B3LYP-D4_lengths_Å": [2.153], "ωB97M-V_bond_orders": [0.32]}], "ωB97M-V_charges_e": {"Ti": 1.49, "C₃H₂O₄, on average": -1.19, "OH": -0.3, "H₂O": 0.2}, "most_positive_proton": {"on": "O", "ωB97M-V_charge_e": 0.443, "B3LYP-D4_bond_length_Å": 0.971}, "ωB97M-V_levels_eV": {"highest filled": -10.165, "lowest empty": -0.294}, "ωB97M-V_dipole_D": 12.96, "ωB97M-V_SMD_solvation_energy_kJ_per_mol": -306.4, "B3LYP-D4_zero_point_energy_kJ_per_mol": 385.3, "symmetry_number": 0.5, "searched": {"relaxations by the learned potential": 616, "constitutions ranked by DFT": 64, "forms that DFT began to relax": 18}, "other_forms": [{"form": "[Ti(C₃H₂O₄)₂(OH)]⁻", "spin": "singlet", "shape": "square pyramidal", "donors": {"carboxyl O of C₃H₂O₄": 4, "OH": 1}, "free_energy_above_it_with_no_outer_waters_kJ_per_mol": {"ωB97M-V": 14.1, "PBE0-D3(BJ)": 7.9, "r²SCAN-D4": 14.4, "LC-ωPBE-D3(BJ)": 9.5}}, {"form": "[TiO(C₃H₂O₄)(C₃H₃O₄)]⁻", "spin": "singlet", "shape": "square pyramidal", "donors": {"carboxyl O of C₃H₃O₄": 2, "carboxyl O of C₃H₂O₄": 2, "O": 1}, "the_ligands'_movable_protons_are_on": {"carboxyl O": 1}, "free_energy_above_it_with_no_outer_waters_kJ_per_mol": {"ωB97M-V": 19.3, "PBE0-D3(BJ)": 20.4, "r²SCAN-D4": 31.2, "LC-ωPBE-D3(BJ)": 10.9}}], "B3LYP-D4_atoms_Å": "Ti 0.000 0.000 0.000; O -0.132 -1.614 1.018; C 0.410 -2.806 0.942; O 0.074 -3.716 1.690; C 1.505 -2.991 -0.092; C 1.282 -2.316 -1.437; O 0.716 -1.145 -1.422; O 1.653 -2.856 -2.478; H 1.708 -4.058 -0.235; H 2.413 -2.527 0.336; O 1.881 0.392 0.510; C 2.478 1.240 1.291; O 3.688 1.190 1.517; C 1.622 2.336 1.905; C 0.237 1.905 2.353; O -0.429 1.135 1.540; O -0.237 2.301 3.417; H 1.473 3.094 1.114; H 2.157 2.812 2.733; O -1.695 0.142 -0.631; O 0.394 1.684 -1.282; H -2.255 0.924 -0.751; H 1.315 1.861 -1.533; H -0.141 1.778 -2.088", "its_clusters_with_outer_waters": [{"hydrogen_bonds_given_to_the_outer_waters": 3, "hydrogen_bonds_taken_from_them": 7, "ωB97M-V_charge_on_them_e": -0.1, "B3LYP-D4_bonds_to_the_centre_Å": {"carboxyl O of C₃H₂O₄": [1.938, 1.949, 2.008, 2.026], "OH": [1.78], "H₂O": [2.068]}, "ωB97M-V_chemical_potential_less_that_with_no_outer_waters_kJ_per_mol": -22.7}], "the_first_cluster's_B3LYP-D4_atoms_Å": "Ti 0.000 0.000 0.000; O 0.299 -1.592 1.063; C 0.606 -2.827 0.802; O 0.540 -3.708 1.662; C 1.083 -3.138 -0.602; C 0.317 -2.466 -1.727; O -0.232 -1.320 -1.496; O 0.251 -3.013 -2.837; H 1.111 -4.221 -0.767; H 2.119 -2.760 -0.675; O 1.950 0.061 -0.549; C 2.959 0.802 -0.266; O 4.068 0.649 -0.805; C 2.768 1.927 0.739; C 1.739 1.669 1.819; O 0.604 1.160 1.445; O 1.959 1.970 2.995; H 2.404 2.795 0.158; H 3.731 2.202 1.184; O -1.720 0.281 0.364; O -0.096 1.458 -1.463; H -2.440 0.970 0.235; H 0.493 1.302 -2.258; H -0.984 1.716 -1.833; O -2.053 -0.318 3.219; H -1.359 0.222 3.672; H -1.951 -0.120 2.268; O -2.472 1.949 -2.603; H -2.492 2.556 -3.358; H -2.515 1.025 -2.976; O -0.073 0.967 4.689; H 0.314 0.136 5.050; H 0.624 1.337 4.104; O -0.004 -1.189 -4.943; H 0.044 -1.856 -4.220; H 0.408 -0.387 -4.547; O -0.914 -2.770 3.901; H -1.356 -1.947 3.580; H -0.399 -3.098 3.131; O 0.812 -1.516 5.608; H 0.236 -2.042 4.993; H 1.720 -1.711 5.330; O -3.607 2.042 -0.136; H -3.324 2.164 -1.074; H -3.449 2.896 0.294; O 1.300 0.928 -3.667; H 1.532 1.700 -4.206; H 2.152 0.430 -3.524; O 2.545 -4.057 -4.171; H 1.776 -3.801 -3.624; H 2.500 -3.438 -4.933; O 3.510 -0.545 -3.216; H 4.242 -0.407 -3.835; H 3.824 -0.189 -2.349; O -2.332 -0.636 -3.304; H -1.787 -0.744 -4.108; H -1.702 -0.890 -2.596; O 2.231 -2.163 -6.247; H 1.392 -1.790 -5.878; H 1.979 -2.558 -7.095"}], "run_times": ["a search by a learned potential (OrbMol-v2, with a cheap continuum), with single points and forces by B3LYP-D4 in C-PCM water in PySCF, 2 runs (33 to 34 atoms): 1,245 to 1,597 s each on 16 vCPUs (Intel Xeon).", "relaxation of the likeliest forms by B3LYP-D4 in C-PCM water, in PySCF, 3 runs (24 to 31 atoms): 1,006 to 1,292 s each on 16 vCPUs (AMD EPYC, Intel Xeon).", "a search by a learned potential (OrbMol-v2, with a cheap continuum), with single points by B3LYP-D4 in C-PCM water in PySCF (3 atoms): 18 s on 8 vCPUs (AMD EPYC).", "relaxation of the likeliest forms by B3LYP-D4 in C-PCM water, in PySCF (3 atoms): 17 s on 4 vCPUs (AMD EPYC).", "vibrations by B3LYP-D4 in C-PCM water, in PySCF (3 atoms): 5 s on 4 vCPUs (AMD EPYC).", "def2-TZVPD single points in PySCF, in four functionals in SMD water, and in ωB97M-V also in C-PCM and a vacuum (3 atoms): 11 s on 4 vCPUs (AMD EPYC).", "def2-TZVPD single points in PySCF, in four functionals in SMD water, and in ωB97M-V also in C-PCM and a vacuum, 11 runs (21 to 28 atoms): 852 to 1,493 s each on 8 vCPUs (AMD EPYC).", "vibrations by B3LYP-D4 in C-PCM water, in PySCF, 6 runs (21 to 28 atoms): 914 to 2,120 s each on 16 vCPUs (AMD EPYC, Intel Xeon).", "a search for forms with more bound waters by a learned potential (OrbMol-v2, with a cheap continuum), with single points by B3LYP-D4 in C-PCM water in PySCF, 2 runs (27 to 31 atoms): 126 to 147 s each on 8 vCPUs (AMD EPYC).", "a search of outer waters by a learned potential (OrbMol-v2, with a cheap continuum), 3 runs (60 to 64 atoms): 824 to 2,005 s each on 32 vCPUs (AMD EPYC, Intel Xeon).", "relaxation with outer waters by B3LYP-D4 in C-PCM water, in PySCF, 6 runs (60 to 64 atoms): 795 to 2,208 s each on 32 vCPUs (AMD EPYC, Intel Xeon).", "a search of outer waters by a learned potential (OrbMol-v2, with a cheap continuum), with a closed-shell stand-in for the centre, 3 runs (60 to 64 atoms): 1,121 to 2,245 s each on 32 vCPUs (AMD EPYC, Intel Xeon).", "def2-TZVPD single points in PySCF, in three functionals in SMD water, 2 runs (64 atoms): 1,251 to 1,474 s each on 60 vCPUs (Intel Xeon).", "vibrations with outer waters by B3LYP-D4 in C-PCM water, in PySCF, 8 runs (60 to 64 atoms): 3,638 to 8,314 s each on 32 vCPUs (AMD EPYC, Intel Xeon).", "a search by a learned potential (OrbMol-v2, with a cheap continuum and a closed-shell stand-in for the centre), with single points and forces by B3LYP-D4 in C-PCM water in PySCF (33 atoms): 1,735 s on 16 vCPUs (AMD EPYC).", "def2-TZVPD single points in PySCF, in three functionals in SMD water (60 atoms): 1,862 s on 32 vCPUs (AMD EPYC)."]}